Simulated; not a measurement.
{"formula": "Fe3OF7", "space_group": "Cc", "property": "refractive index and optical absorption", "method": {"name": "r²SCAN+U by independent particles, moved to HSE06's gap, without excitons, local fields, phonons or spin–orbit coupling", "program": "dft", "known_error": "We have no test on magnets, and in our tests on 54 other crystals with direct gaps over 1.2 eV, it missed the refractive index measured below the gap by 3% on average."}, "notes": ["In a magnet one shift for all transitions is crude, and those within an ion's own shell, which colour many such crystals, are missing.", "The onsets share the error of HSE06's gap. In our tests on 44 magnetic insulators of 3d metals, HSE06 missed the measured gap, mostly an edge of absorption, by 0.7 eV on average, and was usually too wide.", "The remaining notes are on the crystal's structure and ground state.", "In our tests on five chlorides and bromides, the gap in r²SCAN with a U was up to 1.5 eV too narrow. We have tested no fluoride, whose gap may be several eV too narrow.", "r²SCAN+U can choose the wrong magnetic order, or give one to a crystal that really has none."], "values": {"refractive_index_at_long_wavelengths": 1.62, "electronic_permittivity": 2.62, "refractive_index_at_589_nm": 1.65, "refractive_index_at_589_nm_by_polarisation": {"along b": 1.59, "at 26° from c": 1.66, "at 45° from a": 1.71}, "birefringence_at_long_wavelengths": 0.101, "birefringence_at_589_nm": 0.114, "abbe_number": 23, "onset_of_direct_absorption_at_1_per_μm_eV": 4.02, "onset_above_band_gap_eV": 0.01, "onset_of_direct_absorption_at_10_per_μm_eV": 4.32, "direct_absorption_at_589_nm_per_μm": 0, "efficiency_of_an_ideal_solar_cell_0.5_μm_thick_by_direct_absorption_percent": 0.0}, "structure": {"cell": {"a": 10.692, "b": 5.72, "c": 10.39, "beta": 109.52}, "sites": [["Fe", "4a", 0, 0.0057, 0], ["Fe", "4a", 0.002, 0.2815, 0.2654], ["Fe", "4a", 0.2429, 0.2288, 0.5051], ["O", "4a", 0.1082, 0.0379, 0.3885], ["F", "4a", 0.0913, 0.2432, 0.1324], ["F", "4a", 0.1237, 0.2288, 0.6147], ["F", "4a", 0.1318, 0.4831, 0.3874], ["F", "4a", 0.366, 0.0243, 0.6397], ["F", "4a", 0.3676, 0.263, 0.4061], ["F", "4a", 0.3813, 0.4673, 0.6254], ["F", "4a", 0.3928, 0.2605, 0.8822]], "relaxed_in": "r²SCAN+U (U = 2.5 eV on Fe)", "starting_structure": "a calculated one from the Alexandria database"}, "ground_state": {"method": "r²SCAN+U", "program": "dft", "energy_above_hull_meV_per_atom": 149, "magnetic_order": "antiferromagnetic"}, "notes_on_the_results": {"notes": ["Every transition is moved up by 1.17 eV, which makes the least direct gap 4.02 eV, as in HSE06. That is also its band gap, to within 0.02 eV.", "The transition across r²SCAN+U's least direct gap, at Γ, is weak: its Kane energy 2|p|²/m is 0.08 eV, as a mean over polarisations. No transition at that point up to 3.0 eV higher has a mean Kane energy of 1 eV.", "Some polarisation reaches 1 per μm at 4.02 eV, and at 4.11 eV all of them do, a spread of 0.09 eV. The first polarisation lies along c and the last perpendicular to the bc plane, 89° apart.", "Up to 11 eV, the mean ε₂, smoothed by 0.1 eV, has 5 peaks, of which the lowest in energy and the most prominent are 1.7 at 4.5 eV, 1.4 at 5.3 eV, 2.7 at 6.5 eV and 2.3 at 8.4 eV."]}, "run_times": {"this_property": ["HSE06 single point with band energies (22 atoms, 24 k-points, bands at 3 k-points, spin-polarised): 72 s on 16 vCPUs (AMD EPYC).", "r²SCAN+U single point with independent-particle optics (22 atoms, 144 k-points, 198 bands, k·p interpolation between the k-points, spin-polarised): 3.5 min on 16 vCPUs (AMD EPYC).", "r²SCAN+U single point with independent-particle optics (22 atoms, 144 k-points, 1 k-point for the optics, 65 empty bands, spin-polarised): 2.4 min on 16 vCPUs (AMD EPYC).", "Together these used 1.9 vCPU-hours."]}}